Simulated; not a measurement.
{"subject": "Si₃Ge with B on 0.694% of the Si sites (2.5×10²⁰ cm⁻³)", "series": ["Dopants on 0.694% of the Si sites of Si₃Ge (2.5×10²⁰ cm⁻³)", "B on Si in Si₃Ge"], "host": {"name": "Si₃Ge", "space_group": "P-4m2", "conventional_vectors_ang": {"a": [0.0, -3.886, 0.0], "b": [3.886, 0.0, 0.0], "c": [0.0, 0.0, 5.493]}, "about": "Its lattice was relaxed beforehand in our DFT code, with r²SCAN. It's an ordered model of an alloy whose real crystals are usually disordered.", "conduction_edge_at": "M", "valence_edge_at": "Γ"}, "cell": {"about": "One neutral dopant in a periodic cell with the undoped lattice, so the dopants form an ordered array, all of them substitutional, with no pairs, clusters or compensating defects. It doesn't show whether so much can be dissolved, or how much of it would be active in a real sample. In particular, one neutral dopant can't form a negative DX centre by taking another's electron.", "formula": "Ge48Si143B", "nearest_dopants_apart_ang": 15.5, "vectors_ang": [[15.542, 0.0, 0.0], [0.0, 15.542, 0.0], [0.0, 0.0, 16.478]]}, "structure": {"method": "r²SCAN in VASP 6.6.1 (our patched build), on a k-mesh of 3×3×3, through Γ, with our own optimiser. PBEsol first relaxed 12 starts with no symmetry in a cell of 64 atoms: the dopant on each of the 2 distinct sites, and on the best one or two, with its neighbours moved out or in, with a bond broken in either of two ways, and shaken. r²SCAN then relaxed the lowest few there, each with the symmetry that it nearly had, and the best once more with no symmetry and a bond stretched. The lowest, and up to three others that might be lower at this concentration, were then relaxed in this cell. A form with less symmetry is taken only if it's lower by about 0.03 eV. In r²SCAN, a dopant whose valence differs from the replaced atom's began with a moment, and unless one is given lost it, or was lower without it. A hybrid's own relaxation, which wasn't run, might trap a carrier that this leaves free.", "site": "Si 1c, beside 4 Si", "point_group": "-42m", "keeps_the_site's_symmetry": true, "dopant's_move_ang": 0.0, "bonds_ang": ["Si 2.090", "Si 2.090", "Si 2.090", "Si 2.090"], "the_replaced_atom's_bonds_ang": ["Si 2.362", "Si 2.362", "Si 2.362", "Si 2.362"], "atoms_near_the_dopant_ang": ["B 0.000 0.000 0.000", "Si -1.722 0.000 -1.185", "Si 0.000 -1.722 1.185", "Si 0.000 1.721 1.185", "Si 1.721 0.000 -1.185", "Ge -1.915 -1.891 -2.689", "Ge -1.891 -1.915 2.689", "Ge -1.915 1.891 -2.689", "Ge -1.891 1.915 2.689", "Ge 1.915 -1.891 -2.689", "Ge 1.891 -1.915 2.689", "Ge 1.915 1.891 -2.689", "Ge 1.891 1.915 2.689", "Si 0.000 3.813 0.013", "Si 0.000 -3.813 0.013", "Si 3.813 0.000 -0.013", "Si -3.813 0.000 -0.013"], "other_forms": [{"energy_over_it_eV": 0.12, "site": "Si 2g, beside 2 Si and 2 Ge", "point_group": "mm2", "keeps_the_site's_symmetry": true, "dopant's_move_ang": 0.02, "bonds_ang": ["Si 2.086", "Si 2.086", "Ge 2.149", "Ge 2.149"]}], "notes": ["Another site or form lies close, and the other methods might prefer it."]}, "lattice_strain": {"method": "r²SCAN in VASP 6.6.1 (our patched build): the doped cell's stress, less the undoped cell's and corrected for the plane waves' cutoff and the forces left on its atoms, over the host's stiffness. This is the strain that would free the cell, to first order, averaged over the dopant's orientations. It includes the free carriers' own effect. The bands below are at the undoped lattice, and the gap's further change is the undoped host's under this strain, in r²SCAN.", "known_error": "Against measured lattices, for 17 dopants in Si, Ge, diamond, GaAs, GaSb and two oxides, the median error in the strain over the dopants' density was 0.25 Å³, or 9%, with every sign right, which passed our check. In those oxides, Nb's in SrTiO₃ was 1% too large, and Sn's in In₂O₃ 37% too small. It has no layered host.", "mean_linear_strain_percent": -0.155, "by_axis_percent": {"across c": -0.173, "along c": -0.118}, "linear_strain_over_the_dopants'_density_ang3": -6.17, "gap's_further_change_eV": -0.012}, "bands": {"method": "Each method is a self-consistent run in VASP 6.6.1 (our patched build) on the structure above, with a Gaussian smearing of 0.08 eV and no spin–orbit coupling. Our own script unfolds its orbitals by projecting them on the host's Bloch states. A doped cell's band edge is where most of the weight of the host's edge state has gone, so the dopant's own states may lie in the gap beyond it. Where the dopant splits degenerate states, an edge or valley is the mean of those that fold onto one k-point of the cell. Changes are from the same cell with no dopant, and an edge's own shift is against the mean potential at the cores of the host's atoms beyond the dopant's neighbours. A share on an atom is that of the weight within all the atoms' spheres. Carriers count as free where over half of their orbital (or 35%, if that gives a whole number of them) lies on the host's few states nearest the edge, or nearly all on its nearest dozen, and the edge itself holds some. Two filled orbitals that share one such state evenly count as one. The plane waves reach 330 eV, with the PAW files B_GW, Ge_GW and Si_GW. The undoped host's Fermi surface for that many carriers comes from fine k-meshes of its primitive cell, in the same method, at 0 K, and gives the rigid bands' values. The unfolded band's shift and slope at 4 pairs of k-points then give the values with the dopant, and those with the same carriers in a uniform background in its place. Those points lie away from the array's Bragg planes, on HSE06's surface for the nearest of 0.5, 1, 2 or 3 carriers in the cell. An ordered array also slows an orbital just by mixing in the host's states that it folds nearby, as a random alloy wouldn't. So the slope is divided by that which the same mixture of up to 14 of the nearest would have in the rigid bands. The Fermi level and the edges keep the array's repulsion between those states, except among nearly level ones, whose mean is taken. The optical mass is ne²/ε₀ωp², with ωp unscreened, so a measured plasma edge lies lower by about √ε∞. It has no enhancement by phonons. None of these functionals has the carriers' dynamical screening, which narrows a real doped crystal's gap, and only the hybrid has part of their exchange. The array folds host states near the valence edge onto each other, and the dopant's self-consistent potential mixes them. The scattering potential is the root-mean-square matrix element between those that first become nearly level, about 0.08 eV from the edge and 0.40 Å⁻¹ apart, times the cell's volume. Where a second band is nearly level at the same wavevector, the mean includes the element with it too, which may be zero by symmetry. In the Born approximation the rate of scattering between them goes as its square. It isn't a mobility, and says nothing of scattering between other states. It's left out where the dopant mixes them strongly with further levels.", "known_error": "The masses missed our check against measured plasma energies: for 10 pairs of host and dopant, HSE06's median error was 32%, and the meta-GGAs' 19 to 34%. In HSE06, Mo in In₂O₃ got no mass, and counts as a miss. P in Ge was within 1%, Sn in In₂O₃ about 10% too light, C in GaAs 45% too heavy, and Nb in SrTiO₃ 65% too light. Two labs' masses for Al in ZnO themselves differ by a factor of 1.8. The rise of the absorption edge, or of the Fermi level over the valence edge, missed our check: for 10 donors in oxides and GaN, HSE06's was always above the measured one, by a median of 0.24 eV, or 82%, and the meta-GGAs' by 0.23 to 0.29 eV. It had the right order in 39 of the 41 pairs of one lab's samples that differ by over 0.05 eV. The gap's narrowing by carriers missed our check: for Si in β-Ga₂O₃ and Zn in GaAs, HSE06 gave only about 12% of that inferred from measurements, and the meta-GGAs about 5%. In our tests on F in ZnO and Al in Si, a cutoff of 620 eV with finer grids moved the meta-GGAs' change of gap, Fermi level and mass by at most 1%. For Al in 54 atoms of Si, a finer k-mesh moved HSE06's by 3%, 1% and under 1%. The array's shape matters. For 147 dopants in two shapes of cell, scaled to one concentration, r²SCAN's change of gap differed by a median of 0.012 eV (28% of it), and for one in ten by over 0.04 eV, or more than its own size. Between two shapes of cell, for 120 donors and acceptors in r²SCAN, the dopant's effect on the Fermi level differed by a median of 0.006 eV (2% of its depth), and for one in ten by over 0.04 eV (9%). Its effect on the mass differed by under 4% of the mass for nine in ten.", "r²SCAN, a meta-GGA": {"k_mesh": "3×3×3, through Γ", "spin": "It was run without spin.", "outcome": "Each dopant gives 1 free hole to the host's valence band, or 2.5×10²⁰ cm⁻³.", "undoped_gap_eV": 0.553, "gap_change_eV": -0.022, "conduction_edge": {"shift_eV": 0.01, "weight_kept_percent": 100, "on_the_dopant_percent": 0.0}, "valence_edge": {"shift_eV": 0.033, "weight_kept_percent": 99, "on_the_dopant_percent": 0.9}, "next_valleys": [{"band": "conduction", "at": "0.33 of the way from Γ to Z", "from_the_edge_when_undoped_eV": 0.189, "change_eV": 0.011}], "free_holes": {"with_the_dopant": {"fermi_level_below_the_valence_edge_eV": 0.149, "fermi_level_below_the_conduction_edge_eV": 0.68, "optical_mass_in_electron_masses": 0.313, "unscreened_plasma_energy_eV": 1.05}, "undoped_in_a_uniform_background": {"gap_change_eV": 0.005, "fermi_level_below_the_valence_edge_eV": 0.147, "optical_mass_in_electron_masses": 0.311, "unscreened_plasma_energy_eV": 1.06}, "undoped_with_rigid_bands": {"fermi_level_below_the_valence_edge_eV": 0.147, "optical_mass_in_electron_masses": 0.311, "optical_mass_by_axis": {"across c": 0.312, "along c": 0.308}, "unscreened_plasma_energy_eV": 1.06, "states_at_the_fermi_level_per_eV_cm3": 2.9e+21}, "rigid_bands'_change_with_spin_orbit_coupling": {"fermi_level's_depth_eV": 0.035, "optical_mass_percent": 12}}, "band_at_the_fermi_surface": {"slope_over_the_undoped_band's": 0.99, "at_each_pair_of_k_points": [0.99, 0.99, 0.99, 0.99], "with_only_the_seven_nearest_put_down_to_the_array": 0.99, "with_the_array's_own_slowing": 0.99, "weight_kept_percent": 99, "on_the_dopant_percent": 0.8, "mostly_in_its_shell": "p", "on_the_replaced_atom_when_undoped_percent": 0.5}, "scattering_potential_for_holes_eV_ang3": 86.0}, "TASK, a meta-GGA made for band gaps": {"k_mesh": "3×3×3, through Γ", "spin": "It was run without spin.", "outcome": "Each dopant gives 1 free hole to the host's valence band, or 2.5×10²⁰ cm⁻³.", "undoped_gap_eV": 0.756, "gap_change_eV": -0.025, "conduction_edge": {"shift_eV": 0.012, "weight_kept_percent": 100, "on_the_dopant_percent": 0.0}, "valence_edge": {"shift_eV": 0.037, "weight_kept_percent": 99, "on_the_dopant_percent": 0.9}, "next_valleys": [{"band": "conduction", "at": "0.33 of the way from Γ to Z", "from_the_edge_when_undoped_eV": 0.254, "change_eV": 0.012}], "free_holes": {"with_the_dopant": {"fermi_level_below_the_valence_edge_eV": 0.165, "fermi_level_below_the_conduction_edge_eV": 0.897, "optical_mass_in_electron_masses": 0.282, "unscreened_plasma_energy_eV": 1.11}, "undoped_in_a_uniform_background": {"gap_change_eV": 0.006, "fermi_level_below_the_valence_edge_eV": 0.164, "optical_mass_in_electron_masses": 0.281, "unscreened_plasma_energy_eV": 1.11}, "undoped_with_rigid_bands": {"fermi_level_below_the_valence_edge_eV": 0.164, "optical_mass_in_electron_masses": 0.281, "optical_mass_by_axis": {"across c": 0.282, "along c": 0.279}, "unscreened_plasma_energy_eV": 1.11, "states_at_the_fermi_level_per_eV_cm3": 2.6e+21}}, "band_at_the_fermi_surface": {"slope_over_the_undoped_band's": 0.99, "at_each_pair_of_k_points": [0.99, 1.0, 1.0, 1.0], "with_only_the_seven_nearest_put_down_to_the_array": 0.99, "with_the_array's_own_slowing": 0.99, "weight_kept_percent": 99, "on_the_dopant_percent": 0.9, "mostly_in_its_shell": "p", "on_the_replaced_atom_when_undoped_percent": 0.5}, "scattering_potential_for_holes_eV_ang3": 99.0}, "LAK, a meta-GGA made for gaps and bonding": {"k_mesh": "3×3×3, through Γ", "spin": "It was run without spin.", "outcome": "Each dopant gives 1 free hole to the host's valence band, or 2.5×10²⁰ cm⁻³.", "undoped_gap_eV": 0.929, "gap_change_eV": -0.024, "conduction_edge": {"shift_eV": 0.012, "weight_kept_percent": 100, "on_the_dopant_percent": 0.0}, "valence_edge": {"shift_eV": 0.036, "weight_kept_percent": 98, "on_the_dopant_percent": 0.9}, "next_valleys": [{"band": "conduction", "at": "0.33 of the way from Γ to Z", "from_the_edge_when_undoped_eV": 0.156, "change_eV": 0.01}], "free_holes": {"with_the_dopant": {"fermi_level_below_the_valence_edge_eV": 0.144, "fermi_level_below_the_conduction_edge_eV": 1.049, "optical_mass_in_electron_masses": 0.327, "unscreened_plasma_energy_eV": 1.03}, "undoped_in_a_uniform_background": {"gap_change_eV": 0.005, "fermi_level_below_the_valence_edge_eV": 0.143, "optical_mass_in_electron_masses": 0.325, "unscreened_plasma_energy_eV": 1.03}, "undoped_with_rigid_bands": {"fermi_level_below_the_valence_edge_eV": 0.143, "optical_mass_in_electron_masses": 0.324, "optical_mass_by_axis": {"across c": 0.325, "along c": 0.324}, "unscreened_plasma_energy_eV": 1.03, "states_at_the_fermi_level_per_eV_cm3": 2.9e+21}}, "band_at_the_fermi_surface": {"slope_over_the_undoped_band's": 0.99, "at_each_pair_of_k_points": [0.99, 0.99, 0.99, 0.99], "with_only_the_seven_nearest_put_down_to_the_array": 0.99, "with_the_array's_own_slowing": 0.99, "weight_kept_percent": 99, "on_the_dopant_percent": 0.9, "mostly_in_its_shell": "p", "on_the_replaced_atom_when_undoped_percent": 0.4}, "scattering_potential_for_holes_eV_ang3": 98.0}, "no_result": {"HSE06": "It wasn't run in this cell."}, "agreement": "The methods agree on the number of free carriers. At the undoped lattice the gap narrows in r²SCAN, TASK and LAK. Against the rigid bands', the optical mass changes by no more than 8% in r²SCAN, TASK and LAK."}, "run_times": ["PBEsol relaxation of a doped cell in VASP, 12 runs (64 atoms): 261 to 554 s each on 8 vCPUs (AMD EPYC, Intel Xeon).", "r²SCAN relaxation of a doped cell in VASP (64 atoms): 609 s on 16 vCPUs (Intel Xeon).", "r²SCAN relaxation of a doped cell in VASP, 4 runs (64 to 192 atoms): 730 to 3,022 s each on 32 vCPUs (AMD EPYC, Intel Xeon).", "r²SCAN bands of the doped cell in VASP (192 atoms): 2,414 s on 32 vCPUs (Intel Xeon).", "r²SCAN bands of the undoped cell in VASP (192 atoms): 2,748 s on 32 vCPUs (AMD EPYC).", "r²SCAN bands of the undoped cell with carriers in a uniform background in VASP (192 atoms): 2,276 s on 32 vCPUs (AMD EPYC).", "TASK bands of the doped cell in VASP (192 atoms): 2,404 s on 32 vCPUs (AMD EPYC).", "TASK bands of the undoped cell in VASP (192 atoms): 1,279 s on 32 vCPUs (AMD EPYC).", "TASK bands of the undoped cell with carriers in a uniform background in VASP (192 atoms): 2,260 s on 32 vCPUs (Intel Xeon).", "LAK bands of the doped cell in VASP (192 atoms): 2,562 s on 32 vCPUs (AMD EPYC).", "LAK bands of the undoped cell in VASP (192 atoms): 1,451 s on 32 vCPUs (AMD EPYC).", "LAK bands of the undoped cell with carriers in a uniform background in VASP (192 atoms): 2,522 s on 32 vCPUs (AMD EPYC).", "r²SCAN stress of the doped cell in VASP (192 atoms): 3,651 s on 32 vCPUs (AMD EPYC).", "r²SCAN stress of the undoped cell in VASP (192 atoms): 2,603 s on 32 vCPUs (AMD EPYC)."]}